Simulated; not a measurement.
{"formula": "Ti3SbTe3", "space_group": "P6_3/m", "property": "magnetic moments under pressure", "method": {"name": "r²SCAN+rVV10, from cells of slightly less and more volume with the shape and atoms relaxed, at 0 K", "program": "dft", "known_error": "In our tests of r²SCAN on three strongly magnetic metals, the net moment's fall with pressure was within 12% of the measured one in two of them, but three times too small in YFe₂, and in 29 crystals whose d ln m/d ln V was 1 or more, another meta-GGA found no magnetic order in half, and typically differed by a factor of two in the rest."}, "notes": ["The values leave out spin–orbit coupling.", "The remaining notes are on the crystal's structure and ground state.", "r²SCAN+rVV10 can give a metal moments that are too large, or that the real one lacks, and can choose the wrong order."], "caution": "The crystal's structure or ground state is in some doubt; see the notes after the results.", "values": {"log_moment_slope_with_log_volume": 0.48, "hydrostatic_bulk_modulus_GPa": 46.1}, "structure": {"cell": {"a": 10.565, "c": 3.856}, "sites": [["Ti", "6h", 0.492, 0.1279, 0.25], ["Sb", "2c", "1/3", "2/3", 0.25], ["Te", "6h", 0.3454, 0.2951, 0.25]], "relaxed_in": "r²SCAN+rVV10", "starting_structure": "a guess, made by putting other elements into another crystal's structure, and relaxing or resizing it with learned potentials"}, "ground_state": {"method": "r²SCAN+rVV10", "program": "dft", "energy_above_hull_meV_per_atom": 6, "magnetic_order": "ferrimagnetic", "kind_of_order_is_decided_in_this_method": false}, "notes_on_the_results": {"notes": ["With 2% less and more volume (steps of 0.02 in ln V), and the shape and atoms relaxed, in the same magnetic order, the pressure changes by +0.96 and −0.88 GPa, which is a bulk modulus of 46.1 GPa. Each 1% of volume changes a by 0.38% and c by 0.23%.", "The integral of the spin density's size, which is 0.40 μB per atom, changes by −0.85% when squeezed and by +1.09% when stretched, so d ln m/d ln V is 0.48. The net moment changes by −0.001 and +0.001 μB per formula unit.", "The remaining notes are on the crystal's structure and ground state.", "The magnetic order is undecided, since the lowest states are too close to rank with confidence.", "In its magnetic order, a distortion strains the crystal by up to 0.2% and shifts atoms by up to 0.02 Å, which is averaged out in the structure that is given."]}, "run_times": {"this_property": ["r²SCAN+rVV10 relaxation in a fixed cell, 7 runs (14 atoms, 240 k-points, spin-polarised): from 74 s to 2.5 min (both of those: 4 steps) on 16 vCPUs, summing to 13 min."]}}